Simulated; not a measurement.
{"formula": "MgZn3Se4", "space_group": "P-43m", "property": "a dopant's or impurity's charge states, levels and formation energy", "of": {"defect": "Au on Zn's site"}, "series": ["Guests on Zn's site in MgZn3Se4 (P-43m)", "Au on Zn's site in different crystals"], "results": {"r²SCAN": {"method": {"name": "r²SCAN supercell at one k-point, searched from several starting structures in PBEsol, corrected for its size, and set against HSE06's band edges, with the energies of the states that are stable or nearly so from a larger supercell of 96 atoms", "program": "VASP 6.6.1 for the supercells and the alignment of the band edges, and our DFT code for the host's permittivities, gap in HSE06 and competing phases, with our own scripts for the search, the relaxations and the size correction", "known_error": "As it's run here, against 33 measured levels of 4d and 5d metals on a site (21 in Si or Ge), this method was 0.18 eV off on average, or 14% of the gap (35% at worst), and mostly too high, where guessing mid-gap is 26% off. Any that it didn't find in the gap (5) count as at its edge. That passed our mark. As it's run here, 23 levels of single acceptors were 0.20 eV from measured ones on average, or 48% of their mean depth, and mostly too deep. It gave no value for 1 more, which may be the harder ones. The tests of the method as it's run here weren't blind: the calculation, and our rules for which values count, were refined after results on those cases had been seen, though nothing was fitted to them. With earlier builds and no larger supercell, a blind test missed our pass mark on 15 acceptors, whose depths were 0.20 eV from measured ones on average (75% of the mean depth), and mostly too large. Localised holes have come out as much as 0.8 eV too deep, which for Zn in Ga₂O₃ was 108% of the measured depth. Formation energies were checked only for 8 interstitial 3d metals in Si, and were 0.43 eV (16%) from measured ones on average, and mostly too low.", "formation_energies": "They are VASP's, all raised by 0.03 eV, which is our DFT code's difference from it on single points at a charge of −1, each with its own elements. That is because VASP's PAW files here are lighter."}, "values": {"host_band_gap_in_HSE06_eV": 2.64, "stable_charges": [0, -1], "further_charges_may_be_stable": true, "transition_levels": [{"charges": "0/-1", "rests_on": "the carrier's orbital in the distorted cell without it, which avoids self-interaction", "above_valence_band_eV": 1.17, "below_conduction_band_eV": 1.46, "kind": "hole localised at the defect"}], "formation_energy_with_fermi_level_at_valence_band_top_eV": {"0": 1.13, "-1": 2.31}, "formation_energy_with_fermi_level_in_mid_gap_eV": 0.99, "growth_for_these_energies": {"favours_the_defect": "most", "chemical_potentials_from_elements_at_0_K_eV": {"Au": 0.0, "Zn": -1.44}, "in_equilibrium_with": ["the phases into which the crystal would decompose, in its place", "solid AuSe from the Materials Project", "solid ZnSe from the Materials Project"]}, "unpaired_electrons": {"0": 1, "-1": 0}}, "bader_charges": {"method": "Bader's partition of r²SCAN's density in our DFT code, on VASP's structures and spins, in units of e. They are usually much smaller than formal charges.", "by_the_cell's_charge": {"−1": {"guest": -0.01, "atom_that_it_replaces": 0.84, "nearest_neighbours": [{"element": "Se", "count": 4, "mean_charge": -0.96, "in_the_perfect_crystal": -1.04}]}}}, "second_code": {"method": "Our DFT code repeated the stable states in r²SCAN as single points on VASP's structures and spins, with its own PAW files and its own energies of the elements. It then searched each for a lower electronic state, with the spin free and the atoms held. The structures, the band edges, any change in a larger supercell and any hydrogen-like estimate are taken from the first calculation, so those aren't checked. For a localised carrier only the closed shell at its structure was repeated, since its energy is taken from that.", "levels_above_valence_band": {"(0/−1)": {"VASP_eV": 1.17, "dft_eV": 1.17, "difference_as_percent_of_the_gap": -0.2}}, "formation_energy_from_the_elements_in_mid_gap": {"VASP_eV": 2.39, "dft_eV": 2.43, "difference_as_percent": 1.3}, "search_by_charge": {"−1": "It found no state more than 0.05 eV lower."}}}, "HSE06": {"method": {"name": "HSE06 supercell at one k-point, with the atoms relaxed from where r²SCAN left them after a search in PBEsol, and corrected for its size, with r²SCAN's changes of energy in a larger supercell of 96 atoms", "program": "Our DFT code, after the semilocal runs in VASP 6.6.1, with our own scripts for the search, the relaxations and the size correction", "known_error": "As it's run here, against 33 measured levels of 4d and 5d metals on a site (21 in Si or Ge), this method was 0.12 eV off on average, or 10% of the gap (32% at worst), and mostly too high, where guessing mid-gap is 26% off. Any that it didn't find in the gap (6) count as at its edge. That passed our mark. As it's run here, 22 levels of single acceptors were 0.12 eV from measured ones on average, or 29% of their mean depth. It gave no value for 2 more, which may be the harder ones. The tests of the method as it's run here weren't blind: the calculation, and our rules for which values count, were refined after results on those cases had been seen, though nothing was fitted to them. It usually binds a localised hole less deeply than the study in r²SCAN does."}, "values": {"host_band_gap_eV": 2.64, "stable_charges": [1, 0, -1], "further_charges_may_be_stable": true, "transition_levels": [{"charges": "+1/0", "above_valence_band_eV": 0.15, "below_conduction_band_eV": 2.49}, {"charges": "0/-1", "above_valence_band_eV": 0.89, "below_conduction_band_eV": 1.75}], "capture_of_a_carrier": {"charge_before": 0, "captures": "electron", "zero_phonon_line_eV": 1.75, "relaxation_energy_eV": 0.27, "mean_phonon_energy_meV": 24, "huang_rhys_factor": 11.3, "classical_barrier_to_nonradiative_capture_eV": 2.05, "emission_peak_if_radiative_eV": 1.48, "emission_width_at_300_K_eV": 0.29}}}, "DD-RSH-CAM": {"method": {"name": "DD-RSH-CAM supercell at one k-point, with the atoms relaxed from where r²SCAN left them after a search in PBEsol, and corrected for its size, with r²SCAN's changes of energy in a larger supercell of 96 atoms", "program": "Our DFT code, after the semilocal runs in VASP 6.6.1, with our own scripts for the search, the relaxations and the size correction", "known_error": "As it's run here, against 31 measured levels of 4d and 5d metals on a site (21 in Si or Ge), this method was 0.17 eV off on average, or 13% of the gap (32% at worst), and mostly too high, where guessing mid-gap is 25% off. Any that it didn't find in the gap (6) count as at its edge. That passed our mark. It gave no value for 2 more. As it's run here, 20 levels of single acceptors were 0.53 eV from measured ones on average, or 122% of their mean depth, and mostly too deep. We count that as a miss. It gave no value for 4 more, which may be the harder ones. The tests of the method as it's run here weren't blind: the calculation, and our rules for which values count, were refined after results on those cases had been seen, though nothing was fitted to them. Localised holes have come out over 1 eV too deep, which for Li in MgO is over 150% of the measured depth."}, "values": {"host_band_gap_eV": 3.37, "stable_charges": [1, 0, -1], "further_charges_may_be_stable": true, "transition_levels": [{"charges": "+1/0", "above_valence_band_eV": 0.42, "below_conduction_band_eV": 2.95}, {"charges": "0/-1", "above_valence_band_eV": 1.14, "below_conduction_band_eV": 2.23}]}}}, "formation_energy_from_the_elements_in_mid_gap": {"about": "The guest comes from its element at 0 K, and any atom that it replaces returns to its own, so no compound limits their chemical potentials. The Fermi level is in the middle of HSE06's gap, and each method has its own lowest charge there. The elements have r²SCAN's structures and magnetic orders in each method, but for weak moments and moves worth under 0.05 eV, and any change that r²SCAN found in a larger supercell is added in each. Unless it's noted otherwise, the r²SCAN and rev-vdW-DF2 values are VASP's, shifted by our DFT code's difference from it on single points in r²SCAN. The HSE06 value comes from the same code and supercells as its levels, with no dispersion forces. The rev-vdW-DF2 value comes from single points in VASP on r²SCAN's structures and spins, at each charge within 0.5 eV of the lowest in r²SCAN. HSE06's and rev-vdW-DF2's formation energies haven't been checked against measurements.", "r²SCAN": {"program": "VASP, shifted towards our DFT code", "charge": -1, "energy_eV": 2.43}, "HSE06": {"program": "our DFT code", "charge": -1, "energy_eV": 2.4, "by_charge_with_fermi_level_at_valence_band_top_eV": {"+1": 2.69, "0": 2.83, "−1": 3.72}}, "rev-vdW-DF2": {"program": "VASP, shifted towards our DFT code", "charge": -1, "energy_eV": 2.32}, "agreement": {"on_the_sign": "they agree", "spread_eV": 0.11, "spread_as_percent_of_the_mean_size": 5}}, "explaining_quantities": {"about": "These are for the first supercell, and the charges that came out stable, except those whose energy is only an estimate. Each functional relaxes from the last one's structure, and stops once it's predicted to gain under 8 meV more (16 in r²SCAN, after its first step), so distances may be a few hundredths of an Å off its own minimum, or still the last one's. One k-point can split bonds that should be equal, by as much as 6% for a soft centre in a narrow gap, and so a splitting of that size doesn't show a real distortion. A guest's move off its site may be false too. Orbitals are Kohn–Sham ones at the supercell's one k-point, which misses the band edges, and count from that functional's own valence-band top with no correction for the cell's charge, so they aren't transition levels. The nearest atoms needn't all be bonded.", "host_band_edges_on_r²SCAN's_structure_with_the_mean_potentials_aligned": {"r²SCAN": {"valence_band_top_eV": 0.0, "conduction_band_bottom_eV": 2.12}, "HSE06": {"valence_band_top_eV": -0.35, "conduction_band_bottom_eV": 2.29}}, "host_static_permittivity_in_r²SCAN_principal_values": [8.8, 8.8, 8.8], "r²SCAN": {"moments_and_shares": "within VASP's atomic spheres", "nearest_atoms_of_the_replaced_atom_Å": {"Se": [2.46, 2.46, 2.47, 2.47]}, "by_charge": {"0": {"nearest_atoms_Å": {"Se": [2.57, 2.57, 2.58, 2.58]}, "guest_off_its_site_Å": 0.01, "largest_move_of_a_host_atom_Å": 0.16, "percent_of_the_trapped_carrier_on_the_guest": 45}, "-1": {"nearest_atoms_Å": {"Se": [2.61, 2.61, 2.61, 2.61]}, "guest_off_its_site_Å": 0.01, "largest_move_of_a_host_atom_Å": 0.15, "the_cell's_moment_μB": 0, "highest_filled_orbital": {"eV": 0.6, "percent_on_the_guest": 45}, "lowest_empty_orbital": {"eV": 3.68, "percent_on_the_guest": 0}}}}, "HSE06": {"moments_and_shares": "Hirshfeld's and Voronoi's, in our DFT code", "nearest_atoms_of_the_replaced_atom_Å": {"Se": [2.46, 2.46, 2.47, 2.47]}, "by_charge": {"+1": {"nearest_atoms_Å": {"Se": [2.51, 2.52, 2.57, 2.58]}, "guest_off_its_site_Å": 0.13, "largest_move_of_a_host_atom_Å": 0.18, "the_cell's_moment_μB": 2, "moment_on_the_guest_μB": 0.47, "highest_filled_orbital": {"eV": -0.29, "percent_on_the_guest": 12}, "lowest_empty_orbital": {"eV": 0.54, "percent_on_the_guest": 24}}, "0": {"no_atom_moved_in_this_functional": true, "nearest_atoms_Å": {"Se": [2.54, 2.54, 2.59, 2.59]}, "guest_off_its_site_Å": 0.1, "largest_move_of_a_host_atom_Å": 0.17, "the_cell's_moment_μB": 1, "moment_on_the_guest_μB": 0.3, "highest_filled_orbital": {"eV": 0.08, "percent_on_the_guest": 21}, "lowest_empty_orbital": {"eV": 0.93, "percent_on_the_guest": 30}}, "-1": {"nearest_atoms_Å": {"Se": [2.57, 2.58, 2.58, 2.59]}, "guest_off_its_site_Å": 0.01, "largest_move_of_a_host_atom_Å": 0.12, "the_cell's_moment_μB": 0, "highest_filled_orbital": {"eV": 0.52, "percent_on_the_guest": 30}, "lowest_empty_orbital": {"eV": 4.26, "percent_on_the_guest": 0}}}}, "DD-RSH-CAM": {"moments_and_shares": "Hirshfeld's and Voronoi's, in our DFT code", "nearest_atoms_of_the_replaced_atom_Å": {"Se": [2.47, 2.47, 2.47, 2.47]}, "by_charge": {"+1": {"nearest_atoms_Å": {"Se": [2.5, 2.51, 2.57, 2.58]}, "guest_off_its_site_Å": 0.15, "largest_move_of_a_host_atom_Å": 0.19, "the_cell's_moment_μB": 2, "moment_on_the_guest_μB": 0.45, "highest_filled_orbital": {"eV": -0.27, "percent_on_the_guest": 11}, "lowest_empty_orbital": {"eV": 1.07, "percent_on_the_guest": 22}}, "0": {"no_atom_moved_in_this_functional": true, "nearest_atoms_Å": {"Se": [2.54, 2.54, 2.59, 2.59]}, "guest_off_its_site_Å": 0.1, "largest_move_of_a_host_atom_Å": 0.17, "the_cell's_moment_μB": 1, "moment_on_the_guest_μB": 0.3, "highest_filled_orbital": {"eV": 0.1, "percent_on_the_guest": 18}, "lowest_empty_orbital": {"eV": 1.44, "percent_on_the_guest": 29}}, "-1": {"nearest_atoms_Å": {"Se": [2.58, 2.58, 2.59, 2.59]}, "guest_off_its_site_Å": 0.01, "largest_move_of_a_host_atom_Å": 0.12, "the_cell's_moment_μB": 0, "highest_filled_orbital": {"eV": 0.51, "percent_on_the_guest": 25}, "lowest_empty_orbital": {"eV": 4.98, "percent_on_the_guest": 0}}}}}, "structure": {"host": {"relaxed_in": "r²SCAN", "relaxed_by": "our DFT code", "cell": {"a": 5.738}, "sites": [["Mg", "1a", 0, 0, 0], ["Zn", "3c", 0, 0.5, 0.5], ["Se", "4e", 0.2562, 0.2562, 0.2562]], "starting_structure": "an ordered model of a disordered alloy, made by putting other elements into a structure from the Materials Project or the Crystallography Open Database and relaxing it with the learned potential PET-OMat"}, "defect_in_r²SCAN": {"supercell_vectors_Å": [[-5.738, -5.738, 5.738], [-5.738, 5.738, 5.738], [-5.738, 0.0, -11.475]], "the_16_nearest_atoms_from_the_guest_by_charge_Å": {"0": [["Se", -1.59, -1.36, 1.49], ["Se", 1.59, -1.36, -1.5], ["Se", -1.6, 1.37, -1.49], ["Se", 1.59, 1.38, 1.5], ["Mg", -0.01, -2.81, -2.84], ["Mg", 0.01, -2.81, 2.84], ["Mg", -0.02, 2.83, -2.85], ["Mg", 0.01, 2.84, 2.86], ["Zn", 2.89, -2.82, -0.01], ["Zn", -2.9, -2.82, 0.01], ["Zn", 2.89, 2.83, 0.0], ["Zn", -2.9, 2.83, 0.01], ["Zn", 2.95, -0.03, 2.95], ["Zn", -2.96, -0.03, -2.94], ["Zn", 2.97, 0.03, -2.94], ["Zn", -2.98, 0.02, 2.94]], "-1": [["Se", -1.57, -1.47, 1.47], ["Se", 1.58, -1.47, -1.46], ["Se", -1.58, 1.48, -1.47], ["Se", 1.57, 1.48, 1.47], ["Mg", 0.01, -2.85, -2.85], ["Mg", -0.01, -2.85, 2.85], ["Mg", -0.02, 2.87, -2.85], ["Mg", 0.01, 2.87, 2.85], ["Zn", -2.9, 0.02, -2.87], ["Zn", 2.9, -0.02, -2.86], ["Zn", 2.89, 2.88, 0.02], ["Zn", 2.9, 0.03, 2.87], ["Zn", -2.91, -0.02, 2.87], ["Zn", -2.89, 2.88, -0.02], ["Zn", -2.9, -2.89, 0.04], ["Zn", 2.9, -2.9, -0.04]]}}}, "notes": {"on all the methods": ["Charges from +3 to −1 were calculated, in a supercell of 48 atoms whose images lie 9.9 Å apart. There, at one mean-value k-point, away from Γ, VASP relaxed 49 defect structures with PBEsol, and then, with r²SCAN, the best at each charge that the defect held. A relaxation stops, often at its first step in the second functional, once it is predicted to gain under 4 meV more in the first or 8 meV in the second (16 after its first step), and that gain is counted. One that runs out of steps may have up to 50 meV left. The size correction (after Kumagai and Oba) uses a static permittivity of 8.8. Of the structures in PBEsol, 32 began from random distortions, at charges of +2, +1, 0 and −1. Where PBEsol left other forms near the best there, the lowest few were relaxed in r²SCAN too. That stage found no clearly lower state that is counted. Since the first supercell's size can decide between close structures, one more of them, at a charge of −1, was relaxed in r²SCAN in a larger one too. No clearly lower state came of that.", "Only the nearest neighbours are listed, so longer bonds may be left out.", "Every value leaves out spin–orbit coupling, which in r²SCAN narrows the host's gap by 0.12 eV (6%). It is strong in the 5d shell of Au, so any level or spin that involves that shell is less sure.", "The host was relaxed with its symmetry kept. On a coarser k-mesh that both codes took, VASP's gap with the supercell's PAW files differs from our DFT code's in HSE06 by −0.017 eV (−0.7%), and in DD-RSH-CAM by −0.040 eV (−1.2%).", "DD-RSH-CAM's share of exact exchange comes from the electronic permittivity in r²SCAN, and wasn't made self-consistent. Fitted to the screening in the random-phase approximation on r²SCAN's bands, its inverse range is 1.21 Å⁻¹.", "The search can still miss a lower structure. In 91 settled defects of a random sample, twelve further random starting structures at each charge that they held lowered the least energy at some Fermi level by over 0.1 eV in 11, in r²SCAN's first supercell. The median of those falls was 0.4 eV (17% of the gap), and the largest 1.9 eV. Counting unstable charges too, 27 of 424 states fell by over 0.1 eV. This record's values include no such further random structures.", "To scale any error here, 0.1 eV is 3.8% of this crystal's gap in HSE06. The tests and other runs of ours that the methods' notes cite mostly used earlier builds of the programs."], "on r²SCAN": ["Aligned by the mean electrostatic potential, HSE06's valence-band top lies 0.35 eV below r²SCAN's, and its conduction-band bottom 0.17 eV above r²SCAN's, whose gap is 2.12 eV with the supercell's settings. Unless it is said below, a deep level stays put while those edges move, so its depth changes by that edge's shift.", "With r²SCAN, VASP also relaxed the states that are stable or nearly so in a larger supercell, of 96 atoms whose images lie 14.1 Å apart, and corrected them likewise. That changed their energies by 0.00 eV at 0, +0.01 eV at 0 with the hole trapped and −0.01 eV at −1. The results include those changes, while the structures and the relaxation that follows a capture are the first cell's. Any other charge takes the change of the nearest one that was repeated without a trapped carrier. Counting from the valence-band top, the first cell alone gave (0/−1) at 1.19 eV.", "At the level (0/−1) the hole is localised on a single Au (one with 4 Se neighbours). Its energy is taken from the orbital that it empties, in the distorted cell with that orbital filled, since r²SCAN would spread it out, and moves with the valence-band top from r²SCAN to HSE06. It isn't known whether the defect can turn positive, since no starting structure put a second hole into the first one's distortion.", "At a charge of −1, it has 4 Se at 2.61 Å, where Zn had 4 Se at 2.46 Å. At a charge of 0 the defect has the localised hole. 45% of its orbital is on one Au, with 40% in all on four Se nearby. The Au's 4 bonds to Se, of 2.61 Å, shorten by 0.03 Å.", "These energies put the crystal 14 meV per atom above its competing phases of other formulas, which is within the functional's error, so it is taken as level with them, which narrows the chemical potentials' range or fixes them.", "The following capture's numbers are only for information, and aren't settled, since the carrier is loosely trapped, and in an earlier test in GaN such a one's emission came out 0.8 eV too low, or 23% of its gap. At a charge of 0 the defect can capture an electron from the conduction-band bottom, which frees 1.46 eV. The atoms then move, by 3.4 amu^½ Å in mass-weighted distance, and give 0.26 eV to phonons, so the emission peaks at 1.21 eV. Of that relaxation, 0.10 eV is the correction for the cell's size, mostly for the ions' polarisation beyond it. The motion and its forces are only those within the cell. By the forces that set off that motion, the phonons' mean energy is 23 meV, and so the Huang–Rhys factor is 11. That makes the band 0.18 eV wide at half its height in the cold, and 0.28 eV at 300 K. The two states' parabolas cross 1.4 eV up, which is the classical barrier to capture without light. Any error in HSE06's gap passes into these energies.", "Where Au has a partly filled d or f shell, its levels are less sure, since r²SCAN misplaces such a shell.", "These further numbers aren't settled. A state at a charge of +1 isn't counted, since this method can't put a further, loosely held hole on the same footing as the trapped first one. If it is counted, then by r²SCAN's own states, at +3, +2, +1, 0 and −1, without the trapped one, (+1/0) lies 0.28 eV above the valence-band top.", "With the Fermi level less than 0.33 eV below the conduction-band bottom its energy is below zero, so it would form until it had pushed the Fermi level back.", "In GaN, two holes that spread as far over their neighbours as this one still came out about 0.2 eV too deep, or 6% of its gap, in the larger supercell. HSE06 often makes so wide a gap too narrow, by a few tenths of an eV or, in the widest, by over 2 eV, so levels may lie further from one edge or both than is given, and one just inside the true gap may be missed. The edges' error also passes into the formation energies of charged states, and of those with a shallow or localised carrier.", "The chemical potentials rest on energies at 0 K in r²SCAN, by our DFT code, of the elements, the host and any competing phases, each relaxed within its symmetry and searched for lower magnetic states in small cells. Those phases were picked from lists of known and predicted crystals by earlier calculations and learned potentials' estimates, so one may have been missed. Unmeasured cells that seem to be only the host with a little of the guest weren't counted.", "The formation energy depends only on the difference between the two chemical potentials, and other pairs may give the same."], "on HSE06": ["Our DFT code then relaxed the perfect cell and six of the defect's structures in HSE06, on the same lattice. The perfect cell's atoms hardly moved. The valence-band top and the gap of 2.64 eV are HSE06's by our DFT code for the crystal's own cell, whose atoms were relaxed likewise, but on a k-mesh and with its symmetry kept. That hardly changed the gap.", "At each structure's end our DFT code searched for a lower electronic state, with the net spin free. The atoms were held in that search, so it can miss a state that is lower only once they have moved. For the states that count it found none more than 0.03 eV lower.", "With r²SCAN, VASP also relaxed the states that are stable or nearly so in a larger supercell, of 96 atoms whose images lie 14.1 Å apart, and corrected them likewise. That changed their energies by +0.01 eV at 0 and −0.01 eV at −1. HSE06 wasn't run in that cell, and its energies at those charges are given the same changes. Any other charge takes the change of the nearest one that was repeated without a trapped carrier. Where its own hole is spread and not trapped, that state takes the change of the one without it.", "As the Fermi level rises through the gap, the defect's charge goes from +1 to 0, then −1. (+1/0) lies 0.15 eV above the valence-band top and 2.49 eV below the conduction-band bottom. (0/−1) lies 0.89 eV above the valence-band top and 1.75 eV below the conduction-band bottom.", "Counting from the valence-band top, the study from r²SCAN's energies, in the same gap, has (0/−1) at 1.17 eV. That study's energy at a charge of 0 isn't plain r²SCAN's, whose self-interaction tends to spread a carrier. The trapped hole's energy is taken from its orbital, as calculated in the same structure without that carrier.", "At a charge of +1, with two unpaired electrons and 78% of the atoms' spin on one Au and four Se, it has 4 Se at 2.51 to 2.58 Å, where Zn had 4 Se at 2.46 Å. At a charge of 0, with one unpaired electron and 57% of the atoms' spin on one Au and two Se, it has 4 Se at 2.54 to 2.59 Å, where Zn had 4 Se at 2.46 Å. At a charge of −1, it has 4 Se at 2.58 Å, where Zn had 4 Se at 2.46 Å.", "The defect's own relaxation in HSE06 gained 0.02 eV at +2, 0.01 eV at +1, 0.00 eV at 0 and 0.01 eV at −1. With self-interaction taken out, the study in r²SCAN traps a hole 1.17 eV from the valence-band top, at a charge of 0. Methods can differ by half an eV or more on such a carrier, even on one structure.", "At a charge of 0 the defect can capture an electron from the conduction-band bottom, which frees 1.75 eV. The atoms then move, by 3.7 amu^½ Å in mass-weighted distance, and give 0.27 eV to phonons, so the emission peaks at 1.48 eV. Of that relaxation, 0.10 eV is the correction for the cell's size, mostly for the ions' polarisation beyond it. The motion and its forces are only those within the cell. By the forces that set off that motion, the phonons' mean energy is 24 meV, and so the Huang–Rhys factor is 11. That makes the band 0.19 eV wide at half its height in the cold, and 0.29 eV at 300 K. The two states' parabolas cross 2.1 eV up, which is the classical barrier to capture without light. Any error in HSE06's gap passes into these energies. Stiff modes rule the phonons' mean energy, so the Huang–Rhys factor is a lower bound. This isn't the light of a transition within Au's own d or f shells, which wasn't calculated. This hybrid's light, as it's calculated here, wasn't checked against measurement.", "Where Au has a partly filled d or f shell, its levels are less sure, since its starting structures and spins come from semilocal functionals, and a hybrid too can misplace such a shell.", "These further numbers aren't settled. A state at a charge of +3 isn't counted, since a carrier is held only weakly or loosely, and a distortion that wasn't calculated might trap it. If it is counted, then by HSE06's own states, at +3, +2, +1, 0 and −1, the uncounted state at a charge of +3 misses being stable by 1.47 eV. The energy of so spread a hole depends on the cell. At its one k-point, the perfect crystal's highest filled level lies 0.44 eV below the valence-band top, and the hole gains up to 0.12 eV by exchange with itself.", "No starting structure put a second hole into the first one's distortion, so a state with two may lie lower than any here, which would deepen its level or add one.", "HSE06 often makes so wide a gap too narrow, by a few tenths of an eV or, in the widest, by over 2 eV, so levels may lie further from one edge or both than is given, and one just inside the true gap may be missed.", "The search can miss holes that are trapped on separate anions, and the hybrid was given a further start for them only where its notes say so, on one choice of atoms. So a state with several holes may lie lower than any here, by some tenths of an eV or more, which would move or add levels on the valence band's side."], "on DD-RSH-CAM": ["Our DFT code then relaxed the perfect cell and six of the defect's structures in DD-RSH-CAM, on the same lattice. The perfect cell's atoms moved by up to 0.02 Å, which gained 0.03 eV, and the defect's structures were given the same moves beforehand. The valence-band top and the gap of 3.37 eV are DD-RSH-CAM's by our DFT code for the crystal's own cell, whose atoms were relaxed likewise, but on a k-mesh and with its symmetry kept. That widened the gap by 0.01 eV. DD-RSH-CAM's share of exact exchange falls from 100% at short range to 17% at long range, which is the inverse of the crystal's electronic permittivity, and is half way between at 0.4 Å.", "At each structure's end our DFT code searched for a lower electronic state, with the net spin free. The atoms were held in that search, so it can miss a state that is lower only once they have moved. For the states that count it found none more than 0.03 eV lower.", "With r²SCAN, VASP also relaxed the states that are stable or nearly so in a larger supercell, of 96 atoms whose images lie 14.1 Å apart, and corrected them likewise. That changed their energies by +0.01 eV at 0 and −0.01 eV at −1. DD-RSH-CAM wasn't run in that cell, and its energies at those charges are given the same changes. Any other charge takes the change of the nearest one that was repeated without a trapped carrier. Where its own hole is spread and not trapped, that state takes the change of the one without it.", "Counting from the valence-band top, the study from r²SCAN's energies, in HSE06's gap of 2.6 eV, has (0/−1) at 1.17 eV. That puts (0/−1) 1.46 eV below HSE06's conduction-band bottom. That study's energy at a charge of 0 isn't plain r²SCAN's, whose self-interaction tends to spread a carrier. The trapped hole's energy is taken from its orbital, as calculated in the same structure without that carrier.", "At a charge of +1, with two unpaired electrons and 80% of the atoms' spin on one Au and four Se, it has 4 Se at 2.50 to 2.58 Å, where Zn had 4 Se at 2.47 Å. At a charge of 0, with one unpaired electron and 82% of the atoms' spin on one Au and four Se, it has 4 Se at 2.54 to 2.59 Å, where Zn had 4 Se at 2.47 Å. At a charge of −1, it has 4 Se at 2.58 Å, where Zn had 4 Se at 2.47 Å.", "The defect's own relaxation in DD-RSH-CAM gained 0.04 eV at +2, 0.02 eV at +1, 0.00 eV at 0 and 0.01 eV at −1. With self-interaction taken out, the study in r²SCAN traps a hole 1.17 eV from the valence-band top, at a charge of 0. Methods can differ by half an eV or more on such a carrier, even on one structure.", "Of that relaxation, 0.10 eV is the correction for the cell's size, mostly for the ions' polarisation beyond it. The motion and its forces are only those within the cell. By the forces that set off that motion, the phonons' mean energy is 24 meV, and so the Huang–Rhys factor is 11. That makes the band 0.19 eV wide at half its height in the cold, and 0.29 eV at 300 K. The two states' parabolas cross 3.6 eV up, which is the classical barrier to capture without light. Any error in DD-RSH-CAM's gap passes into these energies. Stiff modes rule the phonons' mean energy, so the Huang–Rhys factor is a lower bound. This isn't the light of a transition within Au's own d or f shells, which wasn't calculated. This hybrid's light, as it's calculated here, wasn't checked against measurement.", "Where Au has a partly filled d or f shell, its levels are less sure, since its starting structures and spins come from semilocal functionals, and a hybrid too can misplace such a shell.", "These further numbers aren't settled. A state at a charge of +3 isn't counted, since a carrier is held only weakly or loosely, and a distortion that wasn't calculated might trap it. If it is counted, then by DD-RSH-CAM's own states, at +3, +2, +1, 0 and −1, the uncounted state at a charge of +3 misses being stable by 1.14 eV. The energy of so spread a hole depends on the cell. At its one k-point, the perfect crystal's highest filled level lies 0.42 eV below the valence-band top, and the hole gains up to 0.30 eV by exchange with itself.", "No starting structure put a second hole into the first one's distortion, so a state with two may lie lower than any here, which would deepen its level or add one.", "The search can miss holes that are trapped on separate anions, and the hybrid was given a further start for them only where its notes say so, on one choice of atoms. So a state with several holes may lie lower than any here, by some tenths of an eV or more, which would move or add levels on the valence band's side."]}, "run_times": ["HSE06 single point, with a search for lower states, in our DFT code, 2 runs (48 atoms): 196 to 203 s each on 8 vCPUs (Intel Xeon).", "HSE06 relaxation, with a search for lower states, in our DFT code, 7 runs (48 atoms): 72 to 779 s each on 8 vCPUs (AMD EPYC, Intel Xeon).", "HSE06 band edges of the host in our DFT code, 2 runs (8 atoms): 8 to 10 s each on 16 vCPUs (AMD EPYC).", "HSE06 relaxation of the host's own cell in our DFT code (8 atoms): 14 s on 8 vCPUs (AMD EPYC).", "DD-RSH-CAM single point, with a search for lower states, in our DFT code, 2 runs (48 atoms): 267 to 285 s each on 8 vCPUs (AMD EPYC, Intel Xeon).", "DD-RSH-CAM relaxation, with a search for lower states, in our DFT code, 7 runs (48 atoms): 170 to 2,482 s each on 8 vCPUs (AMD EPYC, Intel Xeon).", "DD-RSH-CAM band edges of the host in our DFT code, 2 runs (8 atoms): 12 to 16 s each on 16 vCPUs (AMD EPYC).", "DD-RSH-CAM relaxation of the host's own cell in our DFT code (8 atoms): 32 s on 8 vCPUs (Intel Xeon).", "HSE06 single point of a reference in our DFT code, 2 runs (1 to 2 atoms): 9 to 24 s each on 8 vCPUs (AMD EPYC).", "r²SCAN single point, with a search for lower states, in our DFT code, 3 runs (48 atoms): 40 to 152 s each on 8 vCPUs (AMD EPYC, Intel Xeon).", "r²SCAN single point of a reference in our DFT code, 2 runs (1 to 2 atoms): 4 s each on 8 vCPUs (AMD EPYC)."]}